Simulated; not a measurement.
{"formula": "Ni5Ru", "space_group": "Cmmm", "property": "optical response and colour of a metal", "method": {"name": "r²SCAN", "program": "dft", "known_error": "In our tests on 21 metals, its reflectance near 633 nm missed the measured one by 4 percentage points in the median, but by 19 to 28 in copper, TiN and AuAl₂, and in an earlier test by 38 in VN."}, "notes": ["The spectrum is that of independent particles, without local fields or spin–orbit coupling. The free electrons' damping isn't calculated, but taken as 0.1 eV. The transitions between bands are smeared by 0.1 eV, and their lifetimes, which would smooth peaks and dips, are left out.", "A reflectance is a flat surface's at normal incidence, and the colour is that of its mirror reflection in daylight. They and ε are means over polarisations. The film is free-standing and has that mean ε, and the sunlight is AM1.5G. The sphere is far smaller than the wavelength, and a value for a range is a mean over photon energy.", "These are the figures of the magnetic order that is given, and can change much with that order. The plasma energy and colour can be far off if the moments are false.", "The lowest plasmon is taken as the first energy at which ε₁ rises through zero with an ε₂ under 2, or under 5 if that zero is sharp.", "The remaining notes are on the crystal's structure and ground state.", "r²SCAN can give a metal moments that are too large, or that the real one lacks, and can choose the wrong order."], "caution": "The crystal's structure or ground state is in some doubt; see the notes after the results.", "values": {"unscreened_plasma_energy_of_free_electrons_eV": 5.14, "least_unscreened_plasma_energy_over_polarisations_eV": 4.84, "polarisation_of_plasmon_and_onset": "along a", "lowest_plasmon_eV": null, "interband_onset_eV": null, "reflectance_percent": {"450 nm": 67, "550 nm": 67, "633 nm": 69, "650 nm": 70}, "permittivity_at_633_nm": {"ε1": -14, "ε2": 30}, "interband_ε2": {"0.5 eV": 76, "0.75 eV": 63, "1 eV": 65, "1.25 eV": 53, "1.5 eV": 44, "2 eV": 28, "3 eV": 15, "5 eV": 4.7}, "plasmonic_quality_−ε1/ε2_at_633_nm": 0.47, "colour_CIELAB": {"L*": 86, "a*": 1, "b*": 0, "C*": 1}, "sunlight_absorbed_by_an_opaque_piece_percent": 29, "daylight_through_a_10_nm_film_percent": 15, "width_of_hyperbolic_range_eV": 0.0, "absorption_of_a_small_sphere_in_water_um2_per_um3": {"400 to 700 nm": 11, "700 to 1350 nm": 2.8}, "mean_interband_ε2_from_800_to_2500_nm": 59}, "structure": {"cell": {"a": 3.574, "b": 10.601, "c": 3.564}, "sites": [["Ni", "2a", 0, 0, 0], ["Ni", "4i", 0, 0.3302, 0], ["Ni", "4j", 0, 0.1669, 0.5], ["Ru", "2c", 0.5, 0, 0.5]], "relaxed_in": "r²SCAN", "starting_structure": "a calculated one from the Alexandria database"}, "ground_state": {"method": "r²SCAN", "program": "dft", "energy_above_hull_meV_per_atom": 63, "magnetic_order": "ferromagnetic"}, "notes_on_the_results": {"notes": ["The free electrons' plasma energy is 5.14 eV (5.6 along a, 4.8 along b and 4.9 along c). The plasmon is given for light polarised along a, where the crystal conducts best. That polarisation's ε₁ first rises through zero at 8.95 eV, but with an ε₂ of 2.6 that is too damped to count as a plasmon. With such a loss a zero counts only if its width is under a fifth of its energy, and this one's width is 8.71 eV. That polarisation has no plasmon up to 24 eV.", "For light polarised along a, the ε₂ of the transitions between bands is already over 1 at 0.3 eV, the lowest energy that is looked at, so no onset is given.", "The absorption of a small sphere of it in water has no strong, clear peak between 0.5 and 5 eV, but rises to 112 μm² per μm³ by 5 eV. The sphere's plasmon needs ε₁ near −3.5 and a small ε₂.", "From 0.81 eV to 0.99 eV, ε₁ is negative for one polarisation and positive for another. But to count as hyperbolic it has to be larger in size than ε₂ in both, and no such range is 0.05 eV wide. Within that stretch it comes nearest at 0.88 eV, where ε is −20 + 67i along a, 5.7 + 68i along b and −9.8 + 64i along c.", "The remaining notes are on the crystal's structure and ground state.", "The ground state leaves out spin–orbit coupling, which is strong on Ru, and can change or remove the moments, and with them the order and any gap."]}, "run_times": {"this_property": ["r²SCAN single point with independent-particle optics (6 atoms, 1,344 k-points, 672-point k-mesh for the optics, 110 bands, k·p interpolation between the k-points, spin-polarised): 3.8 min on 4 vCPUs (Intel Xeon)."]}}